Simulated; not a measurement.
{"formula": "C16H24Br2O8", "space_group": "P-1", "property": "refractive index and optical absorption", "method": {"name": "r²SCAN+rVV10 by independent particles, moved to HSE06's gap, without excitons, local fields, phonons or spin–orbit coupling", "program": "dft", "known_error": "In our tests on three crystals of molecules or rare-gas atoms the refractive index was 6 to 9% too high, partly because their relaxed cells are denser than the measured ones."}, "notes": ["Local fields, which are strong in a molecule or a molecular ion, would lower the index most along its bonds, and can halve the birefringence, though they hardly changed a carbonate's.", "The onsets rest on HSE06's gap, which is too narrow in such crystals, and leave out excitons, which lower a real edge and so take back much of that error, or reverse it. In our two tests, that gap lay 0.3 and 0.4 eV above the measured edge of absorption.", "Coordinates of k are in the reciprocal axes of the conventional cell.", "The remaining notes are on the crystal's structure and ground state.", "In a crystal of molecules, the gap in r²SCAN+rVV10 was typically 35 to 45% narrower than by G₀W₀ in our tests."], "caution": "Some of these results are doubtful; see the notes after them.", "values": {"refractive_index_at_long_wavelengths": 1.68, "electronic_permittivity": 2.81, "refractive_index_at_589_nm": 1.71, "refractive_index_at_589_nm_by_polarisation": {"at 38° from b": 1.6, "at 42° from a": 1.72, "at 19° from c": 1.8}, "birefringence_at_long_wavelengths": 0.177, "birefringence_at_589_nm": 0.209, "abbe_number": 28, "onset_of_direct_absorption_at_1_per_μm_eV": 4.17, "onset_above_band_gap_eV": 0.01, "onset_of_direct_absorption_at_10_per_μm_eV": 4.17, "direct_absorption_at_589_nm_per_μm": 0, "efficiency_of_an_ideal_solar_cell_0.5_μm_thick_by_direct_absorption_percent": 0.0}, "structure": {"cell": {"a": 7.581, "b": 7.99, "c": 8.943, "alpha": 115.59, "beta": 97.42, "gamma": 98.96}, "sites": [["C", "2i", 0.073, 0.0355, 0.1638], ["C", "2i", 0.099, 0.0851, 0.9215], ["C", "2i", 0.1765, 0.1222, 0.0868], ["C", "2i", 0.1649, 0.5933, 0.3673], ["C", "2i", 0.2071, 0.1863, 0.8436], ["C", "2i", 0.2783, 0.6877, 0.9614], ["C", "2i", 0.2992, 0.4903, 0.8514], ["C", "2i", 0.3642, 0.6858, 0.4539], ["H", "2i", 0.0819, 0.6979, 0.4116], ["H", "2i", 0.1148, 0.4756, 0.3943], ["H", "2i", 0.1341, 0.691, 0.9444], ["H", "2i", 0.1473, 0.5376, 0.2299], ["H", "2i", 0.2426, 0.4409, 0.7169], ["H", "2i", 0.3337, 0.7332, 0.0955], ["H", "2i", 0.3517, 0.788, 0.9255], ["H", "2i", 0.3482, 0.8849, 0.6762], ["H", "2i", 0.4201, 0.2209, 0.2472], ["H", "2i", 0.4177, 0.7966, 0.4193], ["H", "2i", 0.4406, 0.477, 0.8664], ["H", "2i", 0.4473, 0.5806, 0.4166], ["O", "2i", 0.1939, 0.3653, 0.9057], ["O", "2i", 0.2968, 0.1149, 0.7392], ["O", "2i", 0.3431, 0.2398, 0.1584], ["O", "2i", 0.3906, 0.7667, 0.6354], ["Br", "2i", 0.1732, 0.0774, 0.3852]], "relaxed_in": "r²SCAN+rVV10", "starting_structure": "a measured one from the Crystallography Open Database"}, "ground_state": {"method": "r²SCAN+rVV10", "program": "dft", "energy_above_hull_meV_per_atom": 201, "magnetic_order": "none"}, "notes_on_the_results": {"notes": ["Every transition is moved up by 0.84 eV, which makes the least direct gap 4.17 eV, as in HSE06. That is also its band gap, to within 0.02 eV.", "The transition across r²SCAN+rVV10's least direct gap, at the zone-boundary point k = (0.5, 0, 0), is weak: its Kane energy 2|p|²/m is 0.72 eV, as a mean over polarisations. The first transition at that point whose mean Kane energy is 1 eV or more lies 1.20 eV higher. But absorption is strong just above that gap, so the transition across the least direct gap doesn't describe the edge.", "Some polarisation reaches 1 per μm at 4.17 eV, but from 4.42 to 4.66 eV none does, and only at 5.63 eV do they all. The first polarisation lies at 14° from c and the last at 43° from b, 87° apart. In between, the strongest absorption falls back to 0.00 per μm, at 4.50 eV.", "Up to 11 eV, the mean ε₂, smoothed by 0.1 eV, has 6 peaks, of which the lowest in energy and the most prominent are 1.9 at 4.3 eV, 1.9 at 5.4 eV, 1.4 at 6.4 eV and 1.4 at 7.5 eV.", "A weaker band lies below the main absorption, and the onset at 1 per μm may be either's.", "The remaining notes are on the crystal's structure and ground state.", "Its volume ends 6% smaller than in the measured structure from which it began. The calculation leaves out thermal and zero-point expansion."]}, "run_times": {"this_property": ["HSE06 single point with band energies (50 atoms, 12 k-points, bands at 6 k-points): 21 s on 16 vCPUs (AMD EPYC).", "r²SCAN+rVV10 single point with independent-particle optics (50 atoms, 36 k-points, 18-point k-mesh for the optics, 192 bands, k·p interpolation between the k-points): 42 s on 16 vCPUs (AMD EPYC).", "r²SCAN+rVV10 single point with independent-particle optics (50 atoms, 36 k-points, 1 k-point for the optics, 69 empty bands): 28 s on 16 vCPUs (AMD EPYC).", "Together these used 24 vCPU-minutes."]}}